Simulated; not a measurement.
{"formula": "BaYTl2", "space_group": "P4/mmm", "property": "orbital make-up of the electronic states", "method": {"name": "r²SCAN, with Löwdin's projections of the states", "program": "our DFT code", "known_error": "In our tests on 61 crystals, our DFT code and VASP agreed within 0.05 eV on a centre and 1 point on a share nine times in ten, but another choice of orbitals often changes a share by 10 to 60% of itself, and typically moves a centre by 0.1 eV, or by 0.3 for an early metal's d and 0.7 for a metal's p."}, "notes": ["Our DFT code projects the states on free atoms' orbitals, made orthogonal by Löwdin's method, and our own script averages over energy, so counts and shares are approximate.", "A shell's centre is the mean energy of the middle 80% of its filled states, over all its element's atoms, and its marks are the means around their 10% and 90% points. Its count includes its share of the bonds, so a formally empty shell has one too.", "Energies are from the Fermi level, and states are counted down to −17 eV. A shell may have gaps between its marks, so its centre is a mean and needn't be a level. Weight in a distant band can pull a mark far out, and the centre too.", "Densities of states are of both spins, and are converged to about 5%, except beside narrow peaks and in dips. Those at the Fermi level are averaged over about 0.1 eV, so beside a steep edge they take in its tail.", "The rest of the states lies in shells that aren't named, such as most elements' outer s, or in no orbital, as between the atoms. Most metals' empty p shells aren't projected on, so their neighbours' counts and shares take in part of that weight.", "The empty d shell of Ba is projected on for the shares, and not for the counts.", "The d shells of Ba and Y are wide enough to take in part of the neighbours' states, so their weight in the filled states and at the Fermi level can be too high.", "These states are calculated without spin–orbit coupling, which would split Ba 5p and Tl 6p."], "values": {"filled_shells": {"Ba 5p": {"electrons_per_atom": 5.9, "centre_eV": -14.46, "lower_mark_eV": -14.8, "upper_mark_eV": -14.1}, "Y 4d": {"electrons_per_atom": 1.9, "centre_eV": -2.14, "lower_mark_eV": -7.2, "upper_mark_eV": -0.2}, "Tl 6s": {"electrons_per_atom": 1.5, "centre_eV": -6.65, "lower_mark_eV": -7.9, "upper_mark_eV": -3.9}, "Tl 6p": {"electrons_per_atom": 2.4, "centre_eV": -1.6, "lower_mark_eV": -5.3, "upper_mark_eV": -0.4}}, "states_at_the_fermi_level_per_eV_per_atom": 0.62, "mean_states_per_eV_per_atom_in_ranges_from_the_fermi_level": {"−1.5 to 0 eV": 0.66, "−0.3 to 0 eV": 0.57, "0 to 0.3 eV": 0.7, "0 to 1.5 eV": 0.96}, "shares_at_the_fermi_level_percent": {"Y 4d": 37, "Tl 6p": 36, "Ba 5d": 19, "Tl 6s": 4, "the rest": 5}, "states_at_the_fermi_level_per_eV_per_atom_of_its_element": {"Ba 5d": 0.46, "Y 4d": 0.91, "Tl 6s": 0.05, "Tl 6p": 0.44}}, "structure": {"cell": {"a": 3.986, "c": 8.113}, "sites": [["Ba", "1a", 0, 0, 0], ["Y", "1b", 0, 0, 0.5], ["Tl", "2h", 0.5, 0.5, 0.2923]], "relaxed_in": "r²SCAN", "starting_structure": "a calculated one from the Alexandria database"}, "ground_state": {"method": "r²SCAN", "program": "our DFT code", "energy_above_hull_meV_per_atom": 17, "magnetic_order": "none"}, "notes_on_the_results": {"notes": ["Within 1.5 eV of the Fermi level the density of states, per eV and atom and averaged over about 0.1 eV, is highest (1.65) at +1.10 eV. Within 1.5 eV of the Fermi level it is lowest (0.50) at −0.60 eV."]}, "run_times": {"this_property": ["Our DFT code, r²SCAN single point with density of states, 2 runs (4 atoms, 405 k-points, 2,312-point k-mesh for the density of states): 19 s each on 4 vCPUs (Intel Xeon).", "Of these, the runs added for the analysis of the shells (methods run: r²SCAN) used 76 vCPU-seconds.", "Of these, the runs added for the analysis of the Fermi level (methods run: r²SCAN) used 76 vCPU-seconds.", "A calculation may also rest on runs that weren't added for it."]}}